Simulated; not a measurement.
{"step": "SiH2I* → SiHI* + H*", "face": "δ-Ni₂Si(100)", "about": "Part of a network of reactions for the thermal atomic layer deposition of Ni2Si on itself. The slab was cut from the crystal at rev-vdW-DF2's lattice (a = 5.016, b = 3.715, c = 7.040 Å), and is 6.9 Å thick, with its lowest 44% of atoms held and Ni outermost. In rev-vdW-DF2 it had the lowest surface energy, by only 1 to 3%, of 57 endings of 9 low-index faces that aren't polar, each in its smallest cell, at chemical potentials midway between those of the film's equilibria with its two neighbouring solids. In rev-vdW-DF2's tests of this slab with Cl, CO and an adatom, a finer k-mesh than the energies' moved an energy of adsorption by up to 0.007 eV (0.5%), a wider cell (where the site was the same) by 0.009 eV (0.7%), and more held layers by 0.07 eV (5.0%), where the percentages are of those energies' mean size. The film is taken to be this form of the crystal, though it may grow in another, or be amorphous.", "method": "Plane-wave PAW DFT in our DFT code. rev-vdW-DF2 made the structures and vibrations, from starts that learned potentials proposed, and r²SCAN+rVV10, optB88-vdW and RPBE are single points on those structures. optB88-vdW is close kin to rev-vdW-DF2, so their agreement shows little, and RPBE has no dispersion, so it binds large fragments too weakly. A star marks what is adsorbed. Each fragment is alone in its cell on a clean face, where a film that grows is crowded and rough. Energies are electronic, with no zero-point energy unless they say so. The slab is Ni48Si24, with its lowest 32 atoms held, in a cell of 1.05 nm² by 22.5 Å, with a dipole correction. Its k-mesh is 2×2 shifted for structures and 3×3 for energies, which are extrapolated from a Gaussian smearing of 0.2 eV. Each energy had a search for lower electronic states. rev-vdW-DF2's also tested for a magnet, and the other methods have spin only where it found one. Wavenumbers are with the slab held still, so by the reduced mass the stretch of a bond to one of its atoms is too low, by up to about half where that atom is much the lighter. Reactants and products are each at their lowest found, and apart, from runs that aren't among those timed here. Atoms count as bonded within 1.22 times the sum of their covalent radii plus 0.1 Å, and hollows of different stacking aren't told apart.", "search": "The learned potential PET-MAD began 18 scans and 40 guesses with the bonds half made, and refined the lowest, which it also tried at 24 other places. Another learned potential climbed from 32 copies of the lowest tops. DFT tried 4 of the lowest paths, and a lower one may exist. Moves between sites and conformers are taken to be faster than the step. One calculator jumped between all these structures, which is the likely cause of any warning on its trajectory's energy.", "known_errors": ["Against 15 barriers of small molecules on Ru, Rh, Ir and NiAl, derived from measurements (three are those of functionals that match molecular beams, one of them RPBE), the mean absolute error was 0.41 eV (46% of the mean size) in rev-vdW-DF2, 0.50 (55%) in r²SCAN+rVV10, 0.35 (39%) in optB88-vdW and 0.16 (18%) in RPBE. On average rev-vdW-DF2 put the 7 from the gas 0.56 eV (77%) too low, the 5 splittings on the surface 0.29 eV (31%) too low and the 3 recombinations 0.28 eV (22%) too high. In rev-vdW-DF2, 29 differences between them of over 0.2 eV (0.87 on average) were 58% off, and 86% had the right sign. So rev-vdW-DF2 missed our pass mark (0.2 eV and 25%, with differences under 50% off and 85% right in sign). RPBE met it. Trends between faces are barely tested. No measured case had a halogen, a precursor or a large ligand, or was on Mo or a silicide.", "A random 162 steps were searched again on PET-MAD alone, about three times as hard and from another seed. In rev-vdW-DF2 its top was over 0.1 eV lower (about 14% of a typical barrier) in 24, and that much higher in 11. Only 10 of the lower ones were converged saddles that lead to the products, and those were at most 0.5 eV lower.", "As a test of the program alone, VASP made r²SCAN+rVV10 single points on the same structures for 1099 steps of smaller fragments without spin. Its barriers differed from our DFT code's by a mean 0.004 eV (0.6% of their mean size), and by at most 0.03."], "outcome": "The top is a saddle that was converged on DFT's forces, with a negative curvature along its mode. DFT relaxations from its two sides gave the structures before and after it. Those could stop at 0.05 eV/Å, so either may be a shelf and no true minimum.", "top_above_the_reactants_eV": {"rev-vdW-DF2": 0.45, "r²SCAN+rVV10": 0.59, "optB88-vdW": 0.42, "RPBE": 0.5, "range": "0.17 eV, 35% of their mean size (0.17 eV without RPBE)"}, "reaction_energy_eV": {"rev-vdW-DF2": 0.19, "r²SCAN+rVV10": 0.28, "optB88-vdW": 0.22, "RPBE": 0.22, "range": "0.09 eV, 40% of their mean size (0.09 eV without RPBE)", "signs": "agree"}, "rates": {"about": "By transition-state theory, at kT/h over the highest in free energy of the top and the two sides, with no tunnelling, diffusion or count of equivalent paths. Where two fragments meet, a constant is per site, and is to be multiplied by both coverages. The adsorbate's atoms vibrate harmonically on a rigid slab, with imaginary modes and those under 50 cm⁻¹ raised to that, which understates the entropy of what is loosely bound.", "°C": [200, 300, 400], "forward": {"rev-vdW-DF2_zero_point_change_to_the_top_eV": -0.08, "rev-vdW-DF2_prefactor_over_the_top_at_300_°C_per_s": "1.2e+13", "log10_rate_constant_per_s": {"rev-vdW-DF2": [9.1, 9.8, 10.4], "r²SCAN+rVV10": [7.6, 8.6, 9.4], "optB88-vdW": [9.4, 10.1, 10.6], "RPBE": [8.5, 9.4, 10.0], "range": [1.8, 1.5, 1.2], "range_without_RPBE": [1.8, 1.5, 1.2]}}, "backward": {"rev-vdW-DF2_zero_point_change_to_the_top_eV": -0.02, "rev-vdW-DF2_prefactor_over_the_top_at_300_°C_per_s": "5.5e+12", "log10_rate_constant_per_s": {"rev-vdW-DF2": [10.2, 10.7, 11.0], "r²SCAN+rVV10": [9.7, 10.3, 10.7], "optB88-vdW": [10.8, 11.2, 11.5], "RPBE": [10.0, 10.5, 10.9], "range": [1.1, 0.9, 0.8], "range_without_RPBE": [1.1, 0.9, 0.8]}}}, "in_rev-vdW-DF2": {"apart": {"SiH2I*": "Si to 3 Ni; H to 1 Ni; I to 1 Ni", "H*": "H to 2 Ni", "SiHI*": "Si to 3 Ni and 1 Si; I to 2 Ni"}, "along_the_path": {"before": {"eV_against_the_top_on_the_structures_mesh": -0.34, "parting_Si1–H3_Å": 1.68, "bonded": "Si to 2 Ni; H to 1 Ni; I to 2 Ni"}, "top": {"eV_against_the_top_on_the_structures_mesh": 0.0, "parting_Si1–H3_Å": 2.77, "bonded": "Si to 2 Ni; H to 1 Ni; I to 2 Ni"}, "after": {"eV_against_the_top_on_the_structures_mesh": 0.0, "parting_Si1–H3_Å": 2.95, "bonded": "Si to 2 Ni; H to 1 Ni and 1 Si; I to 2 Ni"}}, "at_the_top": {"bonds_to_the_slab_Å": {"Si1–Ni(s)": [2.21, 2.21], "H3–Ni(s)": [1.52], "I4–Ni(s)": [2.61, 2.69]}, "own_bonds_Å": {"Si1–H2": 1.5, "Si1–I4": 2.7}, "bader_charge_e": 0.06, "bader_charges_e": {"Si1": 1.18, "H2": -0.62, "H3": -0.21, "I4": -0.28}, "work_function_eV": {"clean": 4.95, "with_it": 4.7}, "d_band_centre_of_the_bonded_atoms_when_clean_eV": -1.48, "largest_move_of_a_slab_atom_Å": 0.47, "wavenumbers_cm-1": "300i 48 68 101 201 208 342 379 460 617 1754 2070", "structure_Å": "Si1 0.00 0.00 1.50; H2 -0.14 0.51 2.91; H3 -2.15 -1.69 1.09; I4 1.95 -1.79 2.02; Ni(s) 0.27 0.98 -0.47; Ni(s) -1.45 -0.83 0.05; Ni(s) 2.96 -1.52 -0.46; Ni(s) 1.22 -3.32 0.03"}}, "doubts": ["Some of these results are doubtful; see the notes after them."], "notes_on_the_results": {"doubts": ["SiH2I* has a pose 0.11 eV lower in rev-vdW-DF2 that counts as broken, though its Si–I distance is only 3.35 Å, so its energy depends on where a bond is taken to end."]}, "run_times": ["a search for a fragment's poses with the learned potential PET-MAD (76 atoms): 509 s on 16 vCPUs (Intel Xeon).", "a search for a step's saddles with the learned potential PET-MAD (76 atoms): 670 s on 16 vCPUs (AMD EPYC).", "rev-vdW-DF2 search for a saddle and its ends in our DFT code, with the learned potential PET-MAD choosing the steps, 2 runs (76 atoms): 211 to 609 s each on 16 vCPUs (AMD EPYC, Intel Xeon).", "rev-vdW-DF2 relaxation of a slab in our DFT code (72 atoms): 23 s on 16 vCPUs (AMD EPYC).", "rev-vdW-DF2 single point on a slab in our DFT code, with a search for lower electronic states, 3 runs (72 to 76 atoms): 21 to 290 s each on 16 vCPUs (AMD EPYC).", "r²SCAN+rVV10 single point on a slab in our DFT code, with a search for lower electronic states, 2 runs (72 to 76 atoms): 89 to 121 s each on 16 vCPUs (AMD EPYC).", "optB88-vdW single point on a slab in our DFT code, with a search for lower electronic states, 2 runs (72 to 76 atoms): 32 to 43 s each on 16 vCPUs (AMD EPYC).", "RPBE single point on a slab in our DFT code, with a search for lower electronic states, 2 runs (72 to 76 atoms): 26 to 32 s each on 16 vCPUs (AMD EPYC).", "searches for saddles and their ends with a learned potential, and not DFT (76 atoms): 20 s on one shared H100.", "rev-vdW-DF2 force constants of an adsorbate by finite differences in our DFT code (76 atoms): 395 s on 16 vCPUs (AMD EPYC)."]}